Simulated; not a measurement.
{"material": "amorphous SiO₂/largely crystalline HfO₂ with an oxide layer of 75% B and 25% Sm", "family": "dipole layers between amorphous silica and largely crystalline hafnia", "design": {"dopant": "Sm", "codopant": "B", "share": 75}, "added_cations_1e14_per_cm2": {"B": 5.44, "Sm": 1.81}, "method": "Learned potentials made this structure. NEP89 quenched the two films, and PET-MAD relaxed them, and then, with every mass set to 25 u, melted the middle of the stack at 5000 K, held it at 3200 K for 4.5 ps, cooled it to 1400 K in 9 ps and then to 100 K, and relaxed it. r²SCAN in our DFT code at 500 eV (PAW, Γ point, dipole correction) then relaxed it for up to 12 steps, towards 0.12 eV/Å. Atoms tagged 0 stayed where the potentials put them, and those tagged 2 moved as one body. The undoped stacks' and crystalline oxides' values were calculated beforehand in our DFT code, with the same PAW files. A threshold shift is the vacuum step of a blank, which is the same stack with a layer of HfO₂, less this stack's. The learned potential is poor for open 4f shells, so it melted Y in place of Sm, and only the DFT relaxation tells the two apart. There Sm is trivalent, with its 4f electrons held in the core, so their levels are left out of the gap.", "check_against_measurements": "This method missed its check: for six elements, differences between mean shifts were 0.32 V off, where 0.25 was allowed and predicting no change gives 0.44. That supports a large change's direction, and not its size. The other quantities are unchecked. No measured shift was compared for B. No measured shift was compared for Sm.", "limits": "There is no silicon channel, gate metal or fixed charge, and the layer was put at the interface by hand. The potentials have no explicit long-range electrostatics. PET-MAD's energies favour large dipoles more than r²SCAN's do, so it probably exaggerates differences between layers. The slab's free faces can set its gap. The melt's height is fixed by an assumed volume for each oxide, which the added thickness mostly repeats.", "note": "This is one small glass. Its step scatters from glass to glass by 0.6 to 1.2 V, depending on the layer, so only the mean of many is a prediction. A state's shares are as our DFT code divides it among the atoms, and another division would give other shares.", "caution": "Some of these results are doubtful; see the notes after them.", "zero_of_the_shifts": "The blank only adds HfO₂ to HfO₂, which should shift nothing, yet its vacuum step lies 0.26 ± 0.05 V from that of the stack with no layer, for an unknown cause. So the zero of these shifts is unsure by about that much, and those from the blank were mostly more negative than the measured ones. This layer's mean shift is negative from the blank and positive from the stack with no layer, so the calculation doesn't show which way it moves a threshold.", "threshold_shift_of_all_cells_V": {"mean": -0.208, "standard_error": 0.078, "cells": 127, "mean_from_the_stack_with_no_layer": 0.052}, "r2SCAN": {"vacuum_step_hafnia_less_silica_eV": 0.13, "slab_gap_eV": 4.125, "highest_filled_state_shares": {"Si": 0.0, "O": 0.95, "Hf": 0.04, "Sm": 0.0, "B": 0.01}, "lowest_empty_state_shares": {"Si": 0.01, "O": 0.41, "Hf": 0.56, "Sm": 0.02, "B": 0.01}, "threshold_shift_V": -0.526, "largest_force_left_eV_per_angstrom": 0.309, "dopants": {"B": {"effective_coordination_number": 2.89, "oxygen_bond_angstrom": 1.361, "share_of_its_oxygens_on_Si": 0.35, "share_of_its_oxygens_on_Hf": 0.65}, "Sm": {"effective_coordination_number": 6.18, "oxygen_bond_angstrom": 2.383, "share_of_its_oxygens_on_Si": 0.2, "share_of_its_oxygens_on_Hf": 0.8}}, "Si_O_Si_bridges": 44, "oxygens_on_one_Si": 9, "O_O_bonds": 0}, "structure_from_the_learned_potentials": {"cell_angstrom": [10.5, 10.5, 30.0], "elements": "Si O O Si Si Si Si O O Si Si O Si O O O O O O Si O O Si O O O O Si O Si O Si O O O O O O Si O O O Si O Si O Si Si O Si O Si Si O O Si O O O O O O O Si O Si O O O O O O O O O O Hf O O O O O O Hf Hf O Hf Hf Hf Hf O Hf O O Hf Hf Hf O O O O O O Hf Hf O O O O O O O Hf O O Hf O O O O O Hf O Hf O O O O O O O Hf O Hf O Hf Hf O O O Hf O Hf Hf O O O O O O Sm O O B O O O B B B B O B Sm", "tags": "11100111110010101000110110011010100010101011100001110010100110110111010111121121121111111211121121112122112111212211122121112212122112112111221111111111111111111111", "positions_angstrom": [[9.204, 0.312, 13.909], [2.518, 2.123, 15.969], [4.315, 7.563, 10.34], [3.596, 3.694, 6.751], [5.059, 10.08, 8.571], [7.688, 4.523, 12.484], [3.754, 6.179, 10.868], [9.253, 0.036, 12.345], [10.333, 1.533, 14.257], [2.108, 9.275, 12.835], [6.963, 6.134, 8.338], [6.933, 4.547, 8.629], [9.912, 9.563, 11.213], [4.485, 0.013, 5.36], [4.756, 5.032, 10.383], [4.47, 0.942, 7.875], [1.108, 1.724, 11.873], [0.477, 1.61, 8.018], [4.698, 9.013, 7.423], [1.615, 8.083, 7.21], [3.737, 6.114, 12.462], [10.273, 5.83, 9.5], [4.222, 6.594, 6.704], [0.997, 4.42, 11.643], [7.899, 3.729, 11.028], [10.227, 4.294, 7.36], [6.672, 10.283, 8.737], [4.762, 8.843, 11.197], [6.234, 4.101, 13.142], [5.058, 1.201, 6.357], [7.072, 3.691, 15.648], [3.952, 9.093, 5.959], [9.967, 10.385, 9.832], [4.401, 7.62, 5.423], [2.312, 8.982, 6.0], [0.42, 6.954, 7.137], [6.843, 7.005, 16.124], [8.428, 6.353, 7.636], [4.409, 3.543, 9.859], [5.656, 6.439, 7.446], [0.949, 9.224, 11.689], [4.059, 3.789, 8.298], [1.95, 3.126, 11.852], [3.281, 3.017, 10.944], [7.218, 3.267, 9.604], [4.502, 2.638, 5.907], [7.608, 0.792, 7.838], [0.862, 3.185, 7.835], [8.03, 2.126, 8.71], [7.483, 7.477, 11.18], [2.584, 4.099, 17.754], [1.042, 5.086, 10.159], [9.959, 5.845, 7.876], [2.048, 3.235, 6.735], [8.911, 8.277, 11.137], [10.395, 0.1, 8.272], [7.031, 7.029, 9.688], [1.39, 3.783, 9.262], [3.802, 5.15, 6.102], [4.56, 10.007, 10.09], [7.902, 1.227, 14.292], [8.996, 0.065, 7.409], [2.318, 5.876, 14.284], [5.827, 3.518, 14.616], [0.916, 9.347, 8.011], [1.304, 1.546, 13.506], [5.745, 2.645, 9.975], [6.288, 8.52, 11.704], [6.688, 1.162, 6.522], [2.276, 6.099, 10.229], [2.917, 7.122, 7.618], [7.644, 6.144, 12.121], [2.037, 0.142, 13.745], [0.593, 0.647, 20.255], [5.879, 7.26, 18.178], [6.794, 0.298, 24.64], [0.072, 4.105, 18.321], [0.895, 9.218, 18.742], [8.724, 6.075, 22.999], [8.834, 4.291, 17.23], [6.7, 1.892, 19.876], [9.988, 4.034, 22.258], [3.282, 6.163, 16.698], [10.076, 0.6, 18.416], [9.051, 3.042, 15.453], [5.548, 2.332, 17.486], [4.622, 7.571, 16.443], [5.247, 6.864, 20.159], [0.109, 2.457, 21.128], [5.321, 5.875, 23.509], [9.271, 7.812, 20.771], [5.662, 2.352, 21.7], [5.202, 10.171, 18.451], [3.634, 9.466, 23.467], [6.626, 10.288, 19.76], [10.411, 5.972, 21.557], [7.66, 7.653, 22.293], [1.183, 6.985, 19.97], [8.232, 6.866, 18.067], [9.381, 2.616, 19.412], [6.706, 4.876, 24.483], [3.573, 9.234, 16.636], [0.426, 7.576, 22.763], [5.554, 9.917, 23.449], [2.428, 6.163, 18.599], [6.515, 8.442, 20.677], [7.468, 2.741, 22.55], [6.322, 6.081, 21.701], [8.561, 1.732, 17.012], [3.93, 7.504, 21.425], [2.046, 2.538, 22.384], [2.898, 1.12, 18.023], [2.798, 0.61, 22.212], [6.119, 7.945, 23.619], [0.805, 2.168, 17.719], [7.404, 2.985, 18.205], [4.092, 2.63, 20.408], [6.439, 0.33, 21.832], [4.68, 4.162, 22.486], [4.402, 4.072, 15.125], [3.567, 6.606, 24.011], [2.89, 4.115, 21.494], [1.33, 3.742, 20.071], [10.06, 7.506, 18.798], [8.602, 9.332, 22.911], [9.946, 0.866, 22.354], [8.514, 10.064, 19.151], [8.958, 2.462, 24.589], [9.719, 5.405, 19.697], [1.894, 5.701, 21.977], [4.514, 1.352, 23.036], [2.961, 9.673, 18.778], [1.823, 8.075, 13.846], [8.236, 0.99, 23.47], [0.572, 6.04, 17.613], [10.269, 9.432, 21.69], [8.36, 4.117, 23.684], [6.103, 4.453, 18.853], [3.458, 10.332, 20.574], [3.788, 5.232, 19.823], [2.517, 7.734, 22.767], [1.512, 9.665, 22.515], [4.392, 3.475, 18.646], [2.456, 4.24, 15.673], [0.018, 6.598, 14.391], [5.609, 1.851, 14.517], [4.444, 7.105, 14.499], [6.24, 10.239, 15.278], [3.648, 9.18, 12.328], [0.056, 10.45, 16.569], [4.56, 0.685, 16.394], [8.772, 4.147, 13.649], [0.38, 3.982, 15.792], [6.589, 0.853, 14.68], [9.839, 8.194, 16.701], [3.615, 7.746, 18.802], [9.441, 9.468, 14.738], [7.039, 7.037, 17.483], [2.029, 1.816, 17.215], [1.271, 6.861, 14.173], [3.586, 6.417, 13.771], [2.156, 2.986, 13.551], [9.986, 9.365, 16.038], [9.071, 6.278, 15.893]]}, "structure_after_r2SCAN": {"cell_angstrom": [10.5, 10.5, 30.0], "elements": "Si O O Si Si Si Si O O Si Si O Si O O O O O O Si O O Si O O O O Si O Si O Si O O O O O O Si O O O Si O Si O Si Si O Si O Si Si O O Si O O O O O O O Si O Si O O O O O O O O O O Hf O O O O O O Hf Hf O Hf Hf Hf Hf O Hf O O Hf Hf Hf O O O O O O Hf Hf O O O O O O O Hf O O Hf O O O O O Hf O Hf O O O O O O O Hf O Hf O Hf Hf O O O Hf O Hf Hf O O O O O O Sm O O B O O O B B B B O B Sm", "tags": "11100111110010101000110110011010100010101011100001110010100110110111010111121121121111111211121121112122112111212211122121112212122112112111221111111111111111111111", "positions_angstrom": [[9.152, 0.339, 13.753], [2.001, 1.941, 15.518], [4.278, 7.576, 10.275], [3.596, 3.694, 6.751], [5.059, 10.08, 8.571], [7.55, 4.55, 12.456], [3.724, 6.184, 10.793], [9.153, 0.121, 12.186], [10.269, 1.5, 14.21], [2.071, 9.34, 12.816], [6.963, 6.134, 8.338], [6.933, 4.547, 8.629], [9.871, 9.577, 11.183], [4.485, 0.013, 5.36], [4.735, 5.036, 10.336], [4.47, 0.942, 7.875], [1.163, 1.672, 12.082], [0.477, 1.61, 8.018], [4.698, 9.013, 7.423], [1.615, 8.083, 7.21], [3.717, 6.106, 12.377], [10.242, 5.815, 9.499], [4.222, 6.594, 6.704], [0.923, 4.36, 11.614], [7.833, 3.742, 11.031], [10.227, 4.294, 7.36], [6.672, 10.283, 8.737], [4.719, 8.839, 11.166], [6.081, 4.154, 13.091], [5.058, 1.201, 6.357], [6.879, 3.525, 15.571], [3.952, 9.093, 5.959], [9.95, 10.379, 9.8], [4.401, 7.62, 5.423], [2.312, 8.982, 6.0], [0.42, 6.954, 7.137], [6.58, 6.883, 15.905], [8.428, 6.353, 7.636], [4.378, 3.532, 9.863], [5.656, 6.439, 7.446], [0.9, 9.284, 11.683], [4.059, 3.789, 8.298], [1.907, 3.082, 11.869], [3.238, 3.011, 10.926], [7.19, 3.261, 9.596], [4.502, 2.638, 5.907], [7.608, 0.792, 7.838], [0.862, 3.185, 7.835], [8.03, 2.126, 8.71], [7.446, 7.497, 11.169], [2.288, 3.934, 17.496], [1.007, 5.066, 10.164], [9.959, 5.845, 7.876], [2.048, 3.235, 6.735], [8.886, 8.276, 11.125], [10.395, 0.1, 8.272], [7.015, 7.036, 9.677], [1.39, 3.783, 9.262], [3.802, 5.15, 6.102], [4.54, 10.021, 10.078], [7.818, 1.231, 14.104], [8.996, 0.065, 7.409], [2.176, 5.921, 14.09], [5.656, 3.449, 14.507], [0.916, 9.347, 8.011], [1.426, 1.627, 13.821], [5.72, 2.635, 9.963], [6.243, 8.527, 11.673], [6.688, 1.162, 6.522], [2.23, 6.096, 10.199], [2.917, 7.122, 7.618], [7.562, 6.171, 12.122], [2.146, 0.151, 13.787], [0.39, 0.5, 19.971], [5.667, 7.035, 17.992], [6.547, 0.116, 24.366], [-0.122, 3.996, 18.127], [0.625, 9.057, 18.5], [8.476, 5.893, 22.726], [8.655, 4.089, 17.053], [6.454, 1.685, 19.594], [9.741, 3.852, 21.985], [3.036, 6.048, 16.518], [9.778, 0.46, 18.189], [8.906, 2.911, 15.342], [5.25, 2.166, 17.242], [4.379, 7.485, 16.368], [5.029, 6.652, 19.929], [-0.13, 2.274, 20.889], [5.074, 5.693, 23.236], [8.999, 7.635, 20.522], [5.415, 2.166, 21.42], [4.977, 9.962, 18.108], [3.387, 9.284, 23.194], [6.363, 10.098, 19.475], [10.157, 5.796, 21.32], [7.413, 7.471, 22.02], [0.925, 6.894, 19.768], [8.009, 6.667, 17.809], [9.16, 2.447, 19.199], [6.459, 4.694, 24.21], [3.237, 9.1, 16.398], [0.179, 7.394, 22.49], [5.307, 9.735, 23.176], [2.168, 6.072, 18.428], [6.248, 8.266, 20.418], [7.22, 2.559, 22.276], [6.102, 5.874, 21.43], [8.293, 1.522, 16.83], [3.688, 7.312, 21.156], [1.798, 2.356, 22.111], [2.537, 1.009, 17.61], [2.551, 0.428, 21.938], [5.872, 7.764, 23.346], [0.427, 2.071, 17.349], [7.125, 2.827, 17.941], [3.847, 2.475, 20.114], [6.192, 0.148, 21.559], [4.432, 3.98, 22.213], [4.236, 3.93, 15.102], [3.32, 6.424, 23.738], [2.647, 3.934, 21.242], [1.101, 3.569, 19.82], [9.785, 7.38, 18.541], [8.355, 9.15, 22.637], [9.699, 0.684, 22.081], [8.269, 9.851, 18.923], [8.711, 2.28, 24.315], [9.497, 5.27, 19.457], [1.647, 5.519, 21.703], [4.267, 1.17, 22.762], [2.655, 9.567, 18.475], [1.727, 8.143, 13.81], [7.989, 0.809, 23.196], [0.349, 5.947, 17.398], [10.022, 9.238, 21.433], [8.113, 3.936, 23.411], [5.842, 4.286, 18.629], [3.228, 10.208, 20.266], [3.529, 5.08, 19.572], [2.27, 7.552, 22.494], [1.265, 9.483, 22.242], [4.114, 3.339, 18.363], [2.234, 4.312, 15.447], [-0.124, 6.631, 14.031], [5.496, 1.804, 14.207], [4.297, 7.116, 14.412], [6.148, 10.184, 14.951], [3.595, 9.163, 12.281], [-0.104, 10.32, 16.371], [4.306, 0.528, 15.984], [8.598, 4.196, 13.654], [0.184, 4.024, 15.542], [6.489, 0.823, 14.406], [9.554, 8.102, 16.453], [3.364, 7.65, 18.534], [9.322, 9.43, 14.49], [6.811, 6.849, 17.245], [1.604, 1.643, 16.843], [1.142, 6.917, 13.974], [3.47, 6.439, 13.653], [2.2, 3.145, 13.52], [9.796, 9.263, 15.809], [8.885, 6.115, 15.535]]}, "notes_on_the_results": {"known_limit": "Where our DFT code holds a lanthanide's 4f shell in the core, it uses pslibrary's PAW files with an added f projector. That projector was set by agreement with VASP, so a repeat in VASP isn't wholly independent. "}, "run_times": ["melt and quench of 2 cells with the learned potential PET-MAD, 64 runs (164 atoms): 2,184 to 7,458 s each on 4 vCPUs (AMD EPYC, Intel Xeon).", "r²SCAN relaxation in our DFT code, 128 runs (164 atoms): 127 to 865 s each on 16 vCPUs (AMD EPYC, Intel Xeon).", "HSE06 single point in our DFT code, 4 runs (164 atoms): 640 to 742 s each on 16 vCPUs (AMD EPYC, Intel Xeon)."]}